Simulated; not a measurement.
{"formula": "C11H16Ag4I4N4", "space_group": "P2/c", "property": "electric field gradients and quadrupole couplings", "method": {"name": "r²SCAN+rVV10", "program": "dft", "known_error": "In our tests on 74 crystals, 83 quadrupole couplings of various elements lay typically 10% from the measured ones, and within 25% four times in five, though small ones can be far off."}, "notes": ["The gradients are for atoms at rest. Vzz is the tensor's principal value of largest size. A coupling is the size of eQVzz/h, for the isotope's tabulated quadrupole moment Q (Stone, IAEA, INDC(NDS)-0833, 2021). A site's number counts its element's sites in the structure's order.", "Spin–orbit coupling is left out, which can move the gradients at and beside I. In our tests it moved some heavy elements' by next to nothing, and Bi's in Bi₂Se₃ by over half.", "Our tests had no ²H, and no ¹⁴N in a molecule. Where water or a CH₃, NH₃ or NH₄ group turns, a measured coupling is an average, and can be far smaller.", "The remaining notes are on the crystal's structure and ground state.", "r²SCAN+rVV10 puts Cu's and Ag's filled d levels too high, so such a compound's gap is typically 0.6 to 1.1 eV too narrow, and can close.", "With spin–orbit coupling a gap in r²SCAN+rVV10 is usually too narrow, so it needn't be nearer the real one than the gap without."], "caution": "Some of these results are doubtful; see the notes after them.", "values": {"sites": {"Ag1": {"Vzz_1e21_V_per_m2": -8.86, "asymmetry": 0.37}, "Ag2": {"Vzz_1e21_V_per_m2": -1.15, "asymmetry": 0.91}, "C1": {"Vzz_1e21_V_per_m2": -0.88, "asymmetry": 0.57}, "C2": {"Vzz_1e21_V_per_m2": 3.21, "asymmetry": 0.25}, "C3": {"Vzz_1e21_V_per_m2": 1.22, "asymmetry": 0.22}, "C4": {"Vzz_1e21_V_per_m2": -1.85, "asymmetry": 0.18}, "C5": {"Vzz_1e21_V_per_m2": -2.33, "asymmetry": 0.66}, "C6": {"Vzz_1e21_V_per_m2": -1.91, "asymmetry": 0.06}, "N1": {"Vzz_1e21_V_per_m2": -5.57, "asymmetry": 0.16, "isotope": "14N", "quadrupole_coupling_size_MHz": 2.75, "highest_NQR_line_MHz": 2.18}, "N2": {"Vzz_1e21_V_per_m2": -5.16, "asymmetry": 0.48, "isotope": "14N", "quadrupole_coupling_size_MHz": 2.55, "highest_NQR_line_MHz": 2.22}, "H1": {"Vzz_1e21_V_per_m2": 2.74, "asymmetry": 0.04, "isotope": "2H", "quadrupole_coupling_size_MHz": 0.189, "highest_NQR_line_MHz": 0.144}, "H2": {"Vzz_1e21_V_per_m2": 2.69, "asymmetry": 0.03, "isotope": "2H", "quadrupole_coupling_size_MHz": 0.186, "highest_NQR_line_MHz": 0.141}, "H3": {"Vzz_1e21_V_per_m2": 2.67, "asymmetry": 0.08, "isotope": "2H", "quadrupole_coupling_size_MHz": 0.185, "highest_NQR_line_MHz": 0.142}, "H4": {"Vzz_1e21_V_per_m2": 2.77, "asymmetry": 0.04, "isotope": "2H", "quadrupole_coupling_size_MHz": 0.192, "highest_NQR_line_MHz": 0.146}, "H5": {"Vzz_1e21_V_per_m2": 2.75, "asymmetry": 0.03, "isotope": "2H", "quadrupole_coupling_size_MHz": 0.19, "highest_NQR_line_MHz": 0.144}, "H6": {"Vzz_1e21_V_per_m2": 2.65, "asymmetry": 0.07, "isotope": "2H", "quadrupole_coupling_size_MHz": 0.183, "highest_NQR_line_MHz": 0.14}, "H7": {"Vzz_1e21_V_per_m2": 2.91, "asymmetry": 0.1, "isotope": "2H", "quadrupole_coupling_size_MHz": 0.201, "highest_NQR_line_MHz": 0.156}, "H8": {"Vzz_1e21_V_per_m2": 2.95, "asymmetry": 0.09, "isotope": "2H", "quadrupole_coupling_size_MHz": 0.204, "highest_NQR_line_MHz": 0.157}, "I1": {"Vzz_1e21_V_per_m2": -26.6, "asymmetry": 0.98, "isotope": "127I", "quadrupole_coupling_size_MHz": 443, "highest_NQR_line_MHz": 118}, "I2": {"Vzz_1e21_V_per_m2": 19.5, "asymmetry": 0.38, "Vzz_axis": "towards a neighbouring Ag", "isotope": "127I", "quadrupole_coupling_size_MHz": 324, "highest_NQR_line_MHz": 94.8}}}, "structure": {"cell": {"a": 12.886, "b": 4.441, "c": 21.128, "beta": 119.49}, "sites": [["Ag", "4g", 0.3494, 0.0126, 0.1075], ["Ag", "4g", 0.3629, 0.4729, 0.7035], ["C", "2e", 0, 0.7615, 0.25], ["C", "4g", 0.087, 0.4347, 0.8129], ["C", "4g", 0.1031, 0.4313, 0.9634], ["C", "4g", 0.1795, 0.2562, 0.9427], ["C", "4g", 0.2558, 0.0693, 0.8771], ["C", "4g", 0.3155, 0.0438, 0.446], ["N", "4g", 0.1696, 0.2581, 0.8755], ["N", "4g", 0.2675, 0.0732, 0.9861], ["H", "4g", 0.0086, 0.3807, 0.9282], ["H", "4g", 0.049, 0.0942, 0.7319], ["H", "4g", 0.0394, 0.4144, 0.3306], ["H", "4g", 0.127, 0.3731, 0.0191], ["H", "4g", 0.1158, 0.3264, 0.4612], ["H", "4g", 0.139, 0.4256, 0.296], ["H", "4g", 0.2668, 0.0376, 0.8302], ["H", "4g", 0.3894, 0.1992, 0.4692], ["I", "4g", 0.1971, 0.0329, 0.1669], ["I", "4g", 0.4847, 0.4796, 0.8599]], "relaxed_in": "r²SCAN+rVV10", "starting_structure": "a measured one from the Crystallography Open Database"}, "ground_state": {"method": "r²SCAN+rVV10", "program": "dft", "energy_above_hull_meV_per_atom": 174, "magnetic_order": "none"}, "notes_on_the_results": {"notes": ["By Löwdin's projections, I1's p orbital along the axis of Vzz holds 1.93 electrons, and the two across it 1.79 each on average; I2's p orbital along the axis of Vzz holds 1.75 electrons, and the two across it 1.85 each on average. These counts move charge from anions to cations, so they compare only between sites with like neighbours, and to about 0.03 electron. In our tests an imbalance of under 0.2 electron followed the gradient poorly.", "Where the asymmetry is near 1, Vzz's sign and axis say little.", "The remaining notes are on the crystal's structure and ground state.", "The ground state's band edges weren't searched for again with spin–orbit coupling, so its gap with that may be too wide."]}, "run_times": {"this_property": ["r²SCAN+rVV10 single point with electric field gradients (78 atoms, 42 k-points): 73 s on 16 vCPUs (Intel Xeon).", "r²SCAN+rVV10 single point (78 atoms, 42 k-points): 91 s on 16 vCPUs (AMD EPYC).", "Together these used 44 vCPU-minutes."]}}